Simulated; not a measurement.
{"formula": "TaV14W", "space_group": "Cmmm", "property": "magnetic ground state among collinear orders", "method": {"name": "r²SCAN", "program": "dft", "known_error": "On metals of V to Ni other than oxides and halides in our tests, it told rightly whether a magnet has a net moment or is an antiferromagnet in 82 of 96, made strong magnets' net moments 14% too large on average, and gave moments to 13 of 22 that have no magnetic order. Its competing phases and elements may have used any of our builds. Put on one zero, their energies agreed within 0.13 meV per atom in nine of ten, but about one magnetic run in fifty ended in another state."}, "notes": ["The moments are spins alone, and a site's is that within a sphere whose radius is about 0.4 of its atom's shortest bond.", "A label such as V5 counts that element's sites, in the structure's order.", "The values with spin–orbit coupling rest on a further run, with no atom moved and the spins started along c. All the others leave it out.", "Plain r²SCAN's moments in the antiferromagnetic metals that we tested were about right where the measured ones are large, but 1 to 2 μB too high where those are about 2 μB or less. Plain r²SCAN also gives moments, small or large, to many metals that have no magnetic order."], "caution": "Some of these results are doubtful; see the notes after them.", "values": {"magnetic_order": "antiferromagnetic", "kind_of_order_is_decided_in_this_method": true, "net_moment_μB_per_formula_unit": 0.0, "site_moments_μB": {"V5": [0.81, -0.81], "V6": [0.52, -0.52]}, "with_spin_orbit": {"sizes_of_spin_moments_μB": {"V": {"from": 0.0, "to": 0.82}}}, "without_it_on_the_same_k_points": {"sizes_of_spin_moments_μB": {"V": {"from": 0.0, "to": 0.84}}}, "list_of_orders": [{"order": "the ground state's order (spins opposed in half of the V5–V6 pairs at 2.61 Å)", "energy_meV_per_magnetic_atom": -1.7}, {"order": "spins opposed in all of the V5–V6 pairs at 2.61 Å (0.5 μB on V)", "energy_meV_per_magnetic_atom": -1.2}, {"order": "weak moments (no moment on V)", "energy_meV_per_magnetic_atom": 0}]}, "structure": {"cell": {"a": 6.065, "b": 8.571, "c": 8.532}, "sites": [["Ta", "2a", 0, 0, 0], ["V", "2c", 0.5, 0, 0.5], ["V", "2d", 0, 0, 0.5], ["V", "4e", 0.25, 0.25, 0], ["V", "4f", 0.25, 0.25, 0.5], ["V", "8n", 0, 0.2489, 0.257], ["V", "8o", 0.2537, 0, 0.2603], ["W", "2b", 0.5, 0, 0]], "relaxed_in": "r²SCAN", "starting_structure": "a calculated one from the Alexandria database"}, "ground_state": {"method": "r²SCAN", "program": "dft", "energy_above_hull_meV_per_atom": 49}, "notes_on_the_results": {"notes": ["By their coarse meshes of k-points, the list's energies can be several meV off.", "Spins are opposed in half of the V5–V6 pairs at 2.63 Å and in all of the V6–V6 pairs at 2.99 Å. The spins form alternating (110) layers, 2.5 Å apart.", "This is the lowest state found from 15 collinear starts. The list's distances and energies, per magnetic atom, are from rougher runs with fewer k-points, on the structure relaxed from parallel spins. With the two compared states relaxed and with the full k-points, this state lies 7.3 meV per magnetic atom below the state without moments. The atoms that count as magnetic here are 4/7 of the V.", "In its magnetic order, a distortion strains the crystal by up to 0.5%, which is averaged out in the structure that is given."]}}